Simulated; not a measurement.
{"film": "amorphous InGaZnO₄ (cooled at 270 K/ps)", "defect": "an oxygen vacancy", "method": "Plane-wave PAW DFT in VASP 6.6.1, with the potentials In_d, Ga_d_GW, Zn, O and H, at 450 eV, in a periodic amorphous cell of about 72 metal atoms, made self-consistent at the one k-point (¼, ¼, ¼). Each run begins with a rough one in PBEsol, which in a charged cell gives a BRMIX warning, as it starts from neutral atoms. Every run is a single point at a structure that r²SCAN relaxed in our DFT code, in a cell that a learned potential had quenched. A defect's structure is a minimum from a search about one site. It needn't be the lowest there, nor its charge the stable one. The cell has one defect for about 100 O, and a uniform background cancels any charge. Its O are matched to the perfect film's by the least movement, which also names any vacant site, and a distance from the defect is from the nearest of that site and its H. r²SCAN and LAK are meta-GGAs, and HSE06 is a screened hybrid. A shift is a core electron's binding energy, as XPS sees it, less its element's mean in the perfect cell. An initial-state shift has no hole, and is that of the depth of r²SCAN's 1s level, for the metals too. A shift with the hole comes from the cost in total energy of taking an electron from one atom's O 1s, In 3d, Ga 2p or Zn 2p shell and out of the cell, while the valence electrons relax, without spin, and the atoms and the other core electrons are held. That cost less the 1s level's depth is set against its mean over eight O, or two atoms of that metal, drawn at random from the perfect cell, and the difference is added to the initial-state shift. A defect's cell is aligned with the perfect one on the levels of the half of the atoms that lie furthest from the defect. The atoms described are any hydroxyl's O, the nearest metal to any H on metal and, where electrons are trapped, the nearby metal or pair of metals whose spheres gain most s electrons in r²SCAN. Beside an H, those must also match the metals that hold the electrons in our DFT code. If that leaves no O or no metal, the most changed one is added, which is that within 4 Å whose 1s level the defect moves most, up or down. In, Ga and Zn count as bonded to O within 2.65, 2.35 and 2.5 Å, and to H within 2.45, 2.2 and 2.25, and H to O within 1.3.", "film's_making": "The film is modelled by 8 cubic, periodic and stoichiometric cells of 168 atoms, with no surface and no hydrogen of their own. A learned potential cooled each from a melt, at 270 K/ps from 1,900 to 700 K, at no pressure. r²SCAN relaxed the cells to zero pressure, though a cube keeps a shear stress of about 1 GPa, and aged them: it put a vacancy (neutral, and +2) or a proton at each O, or a hydride beside each metal atom, relaxed, undid that and relaxed again, and kept any form that was over 0.04 eV lower with no O–O or metal–metal bond. A wider search can still find lower ones. A sputtered or ALD film isn't made so, and its structure may differ.", "known_errors": "An initial-state shift can have the wrong sign beside a defect: in our first 450 or so defects, r²SCAN's hole added 0.4 to 1.0 eV at a hydroxyl, and took 0.3 to 1.0 eV from a metal with trapped electrons, 0.2 ± 0.1 from a hydride's metal and 0.1 ± 0.2 from an O beside a vacancy. Beside a charged defect that was alone, with no free carriers, the shifts would be roughly 0.2 eV higher for each positive charge and lower for each negative one, which can be 100% of them, and that isn't added. The few drawn atoms leave the zero of the shifts with a hole unsure by about 0.04 eV, or 8% of a shift of 0.5 eV. In five defects' cells, a cutoff of 600 eV or four k-points moved r²SCAN's shifts by at most 0.01 eV, or 2% of their mean size. Between gases, such shifts were within about 5% of those of PySCF with all electrons, though each metal had only two or three gases. No larger cell was tried, and no second code has repeated a film.", "lab_check": "Against hydroxyls' measured O 1s shifts in eight crystalline hydroxides and oxyhydroxides, r²SCAN's were 14% (0.16 eV) off on average, mostly too small, which passes our bar of 25%. LAK's and HSE06's were 12% off. In amorphous InGaZnO₄, ZnGa₂O₄ and ZnAl₂O₄, seven separations of O 1s from a metal's line, less the same in that metal's own oxide, were 92% (0.23 eV) off in r²SCAN, which misses that bar, though the sources themselves scatter by 0.1 to 0.3 eV. The shifts of metal–metal bonds in GaSe and InSe had the right sign and were 33% too small, but are too few for a test. No shift at a vacancy or a hydride was checked.", "series": "XPS shifts: oxygen vacancies in amorphous InGaZnO₄ (cooled at 270 K/ps)", "cell": {"name": "cell 1, site 88", "atoms_with_no_defect": "In24 Ga24 Zn24 O96", "side_Å": 13.06, "film's_density_g/cm³": 5.75}, "charge": "0", "metals_about_the_vacant_site_in_the_perfect_film": "In2Ga", "atoms_within_4_Å_of_the_defect_or_described_below,_by_their_numbers_in_this_cell,_xyz_in_Å": "the vacant site: 0.00 0.00 0.00; Ga 41: -1.22 -1.05 0.29; In 1: -0.37 1.49 0.75; In 6: 2.51 0.43 0.06; O 153: 0.96 2.39 -0.61; O 138: 2.20 -1.64 -0.09; O 133: 1.77 1.16 1.88; O 88: -0.71 -2.25 1.56; O 115: -2.11 2.13 -0.41; O 163: -2.84 -0.40 1.12; O 164: -0.79 1.03 -2.91; O 81: -2.27 -2.10 -0.88; O 123: 2.51 0.72 -2.01; In 18: 1.11 -3.08 1.18; In 5: 1.09 2.05 -2.68; Ga 24: -2.46 1.44 -2.12; O 148: -1.53 2.31 2.40; O 159: 1.63 -1.68 3.04; Ga 30: 1.89 0.06 3.40; Zn 68: -3.17 1.41 1.80", "atoms": [{"line": "O 1s of atom 123", "is": "the most changed O within 4 Å", "neighbours_(and_how_many_O_each_metal_has)": "In at 2.06 Å (5 O), In at 2.06 Å (5 O), In at 2.10 Å (5 O)", "from_the_defect_Å": 3.3, "in_the_perfect_film": "In at 2.05 Å (5 O), In at 2.05 Å (5 O), In at 2.10 Å (6 O)", "moved_from_there_Å": 0.13, "initial-state_shift_in_r²SCAN_eV": -0.34, "of_which_the_change_from_the_perfect_film_eV": 0.26, "shift_with_the_hole_eV": {"r²SCAN": -0.46, "LAK": -0.47, "HSE06": -0.46}}, {"line": "In 3d of atom 1", "is": "a metal with a share of the trapped electrons", "neighbours": "O at 2.11, 2.18, 2.19, 2.44 and 2.58 Å; nearest metal Ga at 2.72 Å", "from_the_defect_Å": 1.71, "in_the_perfect_film": "O at 2.07, 2.10, 2.11, 2.15, 2.26 and 2.45 Å; nearest metal Ga at 2.98 Å", "moved_from_there_Å": 0.39, "s_electrons_gained_in_r²SCAN": 0.09, "initial-state_shift_in_r²SCAN_eV": 0.45, "of_which_the_change_from_the_perfect_film_eV": 0.43, "shift_with_the_hole_eV": {"r²SCAN": -0.03, "LAK": -0.03, "HSE06": -0.08}}, {"line": "Ga 2p of atom 41", "is": "a metal with a share of the trapped electrons", "neighbours": "O at 1.82, 1.90 and 1.93 Å; nearest metal In at 2.72 Å", "from_the_defect_Å": 1.63, "in_the_perfect_film": "O at 1.80, 1.81, 1.84 and 1.91 Å; nearest metal In at 3.00 Å", "moved_from_there_Å": 0.24, "s_electrons_gained_in_r²SCAN": 0.09, "initial-state_shift_in_r²SCAN_eV": 0.12, "of_which_the_change_from_the_perfect_film_eV": 0.25, "shift_with_the_hole_eV": {"r²SCAN": -0.43, "LAK": -0.45, "HSE06": -0.46}}], "other_atoms_within_4_Å": {"columns": "the atom (and its neighbours), its distance from the defect in Å, its initial-state shift in r²SCAN, and the change in that from the perfect film, in eV", "rows": ["In 6 (5 O, was 6 O) 2.55 0.14 0.37", "O 153 (In3Ga) 2.65 0.18 0.20", "O 138 (In2Ga) 2.74 -0.18 0.13", "O 133 (In3Ga) 2.83 0.42 0.20", "O 88 (InGaZn) 2.83 -0.28 -0.02", "O 115 (InGa2, was InGa2Zn) 3.03 -0.04 -0.18", "O 163 (InGa2Zn) 3.08 0.38 -0.20", "O 164 (InGa2) 3.19 0.88 0.05", "O 81 (In2Ga) 3.22 -0.13 -0.10", "In 18 (6 O) 3.48 -0.24 0.01", "In 5 (5 O) 3.55 0.11 0.13", "Ga 24 (4 O) 3.55 -0.02 -0.04", "O 148 (InGaZn2) 3.67 0.54 -0.10", "O 159 (InGa2) 3.84 0.01 -0.08", "Ga 30 (4 O) 3.89 0.22 0.02", "Zn 68 (4 O, was 5 O) 3.91 0.22 -0.04"]}, "initial-state_shifts_in_r²SCAN_of_the_cell's_95_O": {"mean_change_from_the_perfect_film_of_the_11_within_4_Å_eV": 0.02, "greatest_eV": {"here": 0.88, "at_the_same_sites_in_the_perfect_film": 0.82}, "number_over_+0.8_eV": {"here": 2, "at_the_same_sites_in_the_perfect_film": 1}}, "mean_seconds_for_one_hole_on_16_vCPUs,_with_the_last_two_starting_from_r²SCAN's_orbitals": {"the start in PBEsol": 237, "r²SCAN": 375, "LAK": 459, "HSE06": 2531}, "run_times": ["r²SCAN ground state, with core levels and field gradients, in VASP, 2 runs (167 to 168 atoms): 737 to 793 s each on 16 vCPUs (AMD EPYC).", "single points with a core hole in r²SCAN, then LAK, then HSE06, in VASP, 3 runs (167 atoms): 2,911 to 4,427 s each on 16 vCPUs (AMD EPYC, Intel Xeon).", "LAK ground state, with core levels and field gradients, in VASP (167 atoms): 1,072 s on 16 vCPUs (AMD EPYC).", "HSE06 ground state, with core levels and field gradients, in VASP (167 atoms): 2,474 s on 16 vCPUs (Intel Xeon)."]}